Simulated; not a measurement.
{"property": "binding of a point defect to a dislocation", "host": "InP", "host_structure": "zinc-blende", "dislocation": "30° Shockley partial", "burgers_vector": "1/6⟨112⟩, 2.41 Å long", "line": "⟨110⟩", "glide_plane": "{111}", "core": "P core", "form": "glide set, with its core atoms paired along the line", "defect": "interstitial F", "series": ["Interstitials at the 30° Shockley partial (P core) in InP, by defect", "Interstitial F at the dislocations of InP, by dislocation"], "definition": "The defect's energy in the perfect crystal less that at its best place found at the core, each over the same cell without it, so that a positive value means attraction. The defect is defined by the atoms added and removed, and may take any shape. The main value has the Fermi level at the middle of each method's own gap, and on each side the charge that HSE06 makes stable there, among those found. The cores' own bands keep their filling.", "cell": "A periodic cell of 576 atoms, 16.7 Å long along the line, has two straight dislocations of opposite sign, joined by a ribbon of intrinsic stacking fault. Each lies 20 Å from the nearest other, and the cell was strained to cancel its mean stress, except along the line. The two cores are chemically unlike, and can carry opposite charges, which shifts each one's electrostatic potential. One dislocation takes the defect.", "method": "Plane-wave PAW DFT in our DFT code, at 0 K, with no vibrations or spin–orbit coupling. Every run has a cutoff of 330 eV (the middle of its fade, and below the program's default for many elements) and Gaussian smearing of 0.01 eV. r²SCAN relaxed the structures, at its own lattice. The values in HSE06 and a dielectric-dependent r²SCAN hybrid (10.3% exact exchange, which is 1/ε∞ in r²SCAN) are single points on those. Each supercell's energy follows our DFT code's search for lower electronic states, magnetic ones included. The reference is a perfect supercell of 576 atoms with the same length along the line. Forces are under 0.02 eV/Å, at the k-point (¼, ¼, ¼). Charged cells have Kumagai and Oba's correction, with r²SCAN's static permittivity (a mean of 12.7), and the two cells are aligned by the potential at the atoms farthest from the cores. A charge counts only where our own test finds its carriers bound to the defect, and not spread through the cell or along a core. A carrier that only a hybrid's own relaxation would trap is missed.", "search": "At the core the learned potential PET-MAD made 96 relaxations, from unlike hollows and other places and from random leaps. At each charge of the main search another learned potential relaxed 76 starts. DFT relaxed 10 structures: the lowest of those, and at other charges its own lowest and some with a bond opened. The perfect crystal was searched likewise, with 6 in DFT.", "known_errors": "This kind of calculation missed its small check against measurements. In Si, r²SCAN binds neutral O 44% and neutral B 90% more strongly than measured, and neutral Au 53% more weakly, though measurements average over sites. A weaker check of sites, mostly against images of nitride alloys, passed with 9 of 10: in eight cases in GaN, AlN and diamond (four from one experiment) r²SCAN puts the solute on the observed side of the core, as its size alone would, and in GaN it picks the dislocation that gathers more Al, but not the one that gathers more Mg. Binding energies in other hosts, and the charge levels, are unchecked. In 15 repeats, a cell with 1.8 times the atoms changed r²SCAN's binding by 0.025 eV (3%) on average, and by up to 0.08 eV (20%) for a charged dopant in GaAs. In 5, a longer line changed it by 0.016 eV (1%) on average. In 29 random cases, two searches from different seeds, one twice as wide and neither with exchanges of atoms, gave main values within 0.05 eV in 25. For a vacancy and an interstitial in SiC they differed by 0.6 and 0.7 eV (19 and 66%). In 6 cases the energy at some charge differed by over 0.1 eV, so the other charges and the levels are less sure. On 67 bindings in 14 semiconductors, r²SCAN in VASP differed by 0.024 eV (2%) on average, and at most by 0.18 eV (43%), for Cu in InP. That leaves out five in which VASP ended in another spin state, and those in which it gave no value. In 58 tests of r²SCAN, PBEsol and RPBE on small cells, these settings gave forces within 0.5% of those at 600 eV with the default cores.", "doubts": ["A charged defect's binding here includes the electrostatic potential of a charged line, which depends on the distance to the other core, and in a real crystal on its screening."], "charge": {"at_the_core": -1, "in_the_perfect_crystal": -1}, "binding_energy_eV": {"r²SCAN": 0.77, "HSE06": 0.8, "dielectric-dependent r²SCAN hybrid": 0.77}, "agreement": "All find attraction. They span 0.03 eV, or 4% of their mean size.", "by_charge": {"+1": {"r²SCAN at the core": "changes the other dislocation's bonds, probably by passing carriers to it", "r²SCAN in the perfect crystal": "1 P at 1.68 Å, 0.0 μB"}, "0": {"r²SCAN at the core": "leaves holes in a band", "r²SCAN in the perfect crystal": "leaves holes in a band"}, "−1": {"r²SCAN at the core": "2 In at 2.32–2.38 Å, 0.0 μB", "r²SCAN in the perfect crystal": "4 In at 2.41 Å, 0.0 μB", "binding_eV": {"r²SCAN": 0.77, "HSE06": 0.8}}, "−3": {"r²SCAN at the core": "2 In at 2.23–2.29 Å, 0.0 μB, but not stable while the clean core is neutral, so the core itself may hold these carriers", "r²SCAN in the perfect crystal": "not calculated"}}, "charge_levels": {"about": "Transitions between the charges that count, in eV above the perfect crystal's valence edge, so with no shallow, hydrogen-like ones. HSE06 has only the charges that r²SCAN makes stable in or near its gap, at the core or in the crystal. The core's are given only within the window in which the clean core stays neutral, as judged by the clean array's bands and by opening a bond to trap two carriers.", "r²SCAN": {"crystal's_gap": 1.03, "in_the_perfect_crystal": "none found", "window": [0.49, 0.99], "at_the_core": "none found", "binding_eV_with_the_Fermi_level_at_the_window's_ends": [0.77, 0.77]}, "HSE06": {"crystal's_gap": 1.36, "in_the_perfect_crystal": {"+1/−1": 0.38}, "window": [0.55, 1.29], "at_the_core": "none found", "binding_eV_with_the_Fermi_level_at_the_window's_ends": [0.8, 0.8]}}, "by_place": {"about": "r²SCAN's binding at each unlike place that it relaxed, with the charge −1 there and in the perfect crystal. It leaves out 1 where the defect didn't hold that charge or the other dislocation changed, which may be lower.", "columns": ["x from the core's middle (Å)", "y", "the clean site's volume (% over the crystal's)", "nearest atoms", "binding (eV)"], "rows": [[-0.2, 0.3, 3.2, "2 In at 2.32–2.38 Å", 0.77], [-0.8, -0.8, 2.7, "2 In at 2.18–2.50 Å", 0.69]]}, "structures_in_r²SCAN": {"about": "Of the main states. Atoms are given in Å from the guest, with z along the line, and at the core y normal to {111}. The crystal's nearest neighbours are 2.56 Å apart. An interstitial's clean site is the six nearest atoms of the clean cell. A Löwdin charge depends on its basis, and suits only a comparison of the two places.", "clean_core": {"period_ang": 8.35, "in_8.35_ang_of_line": {"rings_of_3_4_5_or_7_atoms": {"5": 3}, "atoms_without_their_four_usual_neighbours": {"P bonded to 3 In and 1 P": 2}}, "shortest_and_longest_bonds_ang": {"In–P": [2.51, 2.68], "P–P": [2.24, 2.24]}, "least_and_greatest_bond_angle_deg": [89, 127]}, "at_the_core": {"ang_from_the_core's_middle": 0.3, "side": "level with its middle", "clean_site's_Voronoi_volume_percent_over_the_crystal's": 3.2, "electron's_potential_energy_at_the_clean_site_over_the_far_atoms'_eV": -0.41, "nearest_atoms": "2 In at 2.32–2.38 Å", "host_atoms_that_moved_over_0.3_bonds": 0, "Lowdin_charge_e": -0.57, "moment_added_to_the_cell_muB": 0.0, "charge_correction_eV": 0.06, "atoms": ["F 0.00 0.00 0.00", "In 1.74 0.22 1.52", "In -1.79 0.25 -1.55", "P 0.08 -0.83 -3.09", "P -0.12 -0.83 3.10", "P -3.30 -0.61 0.38", "P 3.30 -0.61 -0.38", "In 2.32 0.22 -2.57", "In -2.35 0.25 2.58", "P 1.85 2.76 1.21", "P -1.81 2.80 -1.27", "In 0.63 3.59 -0.94", "In 0.01 -3.26 -2.19", "In -0.06 -3.27 2.24", "P 1.10 -3.94 0.02", "P -1.89 2.77 2.92", "P 1.92 2.74 -2.96"]}, "in_the_perfect_crystal": {"nearest_atoms": "4 In at 2.41 Å", "host_atoms_that_moved_over_0.3_bonds": 0, "Lowdin_charge_e": -0.54, "moment_added_to_the_cell_muB": 0.0, "charge_correction_eV": 0.06, "atoms": ["F 0.00 0.00 0.00", "In 0.00 2.41 0.00", "In -2.27 -0.80 0.00", "In 1.14 -0.80 -1.97", "In 1.14 -0.81 1.97", "P 1.24 1.75 2.15", "P -1.24 -1.75 -2.15", "P 1.24 1.75 -2.15", "P -1.24 -1.75 2.15", "P 2.48 -1.75 0.00", "P -2.48 1.75 0.00"]}}, "run_times": ["r²SCAN relaxation of the host alone in the dipole's cell, with a search for lower electronic states, in our DFT code (576 atoms): 53 s on one H100.", "a search of a defect's sites and shapes, with the learned potential PET-MAD, 2 runs (576 atoms): 221 to 360 s each on 16 vCPUs (Intel Xeon).", "r²SCAN relaxation of the defect in the dipole's cell, with a search for lower electronic states, in our DFT code, 10 runs (577 atoms): 54 to 173 s each on one H100.", "relaxations with a learned potential, and not DFT, 9 runs (577 atoms): 7 to 20 s each on one shared H100.", "r²SCAN relaxation of the host after the guest has left, in the dipole's cell, with a search for lower electronic states, in our DFT code (576 atoms): 91 s on one H100.", "HSE06 single point of the defect in the dipole's cell, with a search for lower electronic states, in our DFT code, 2 runs (577 atoms): 135 to 140 s each on one H100.", "HSE06 single point of the host alone in the dipole's cell, with a search for lower electronic states, in our DFT code (576 atoms): 116 s on one H100.", "r²SCAN relaxation of carriers that the clean core traps, in the dipole's cell, with a search for lower electronic states, in our DFT code, 2 runs (576 atoms): 64 to 370 s each on one H200.", "HSE06 single point of carriers that the clean core traps, in the dipole's cell, with a search for lower electronic states, in our DFT code (576 atoms): 123 s on one H100.", "dielectric-dependent r²SCAN hybrid single point of the defect in the dipole's cell, with a search for lower electronic states, in our DFT code (577 atoms): 168 s on one H100.", "dielectric-dependent r²SCAN hybrid single point of the host alone in the dipole's cell, with a search for lower electronic states, in our DFT code (576 atoms): 146 s on one H200.", "r²SCAN relaxation of the host alone in the perfect supercell, with a search for lower electronic states, in our DFT code (576 atoms): 46 s on one H100.", "r²SCAN relaxation of the defect in the perfect supercell, with a search for lower electronic states, in our DFT code, 6 runs (577 atoms): 50 to 100 s each on one H100.", "HSE06 single point of the defect in the perfect supercell, with a search for lower electronic states, in our DFT code, 2 runs (577 atoms): 124 to 135 s each on one H100.", "HSE06 single point of the host alone in the perfect supercell, with a search for lower electronic states, in our DFT code (576 atoms): 111 s on one H200.", "dielectric-dependent r²SCAN hybrid single point of the defect in the perfect supercell, with a search for lower electronic states, in our DFT code (577 atoms): 168 s on one H100.", "dielectric-dependent r²SCAN hybrid single point of the host alone in the perfect supercell, with a search for lower electronic states, in our DFT code (576 atoms): 148 s on one H200."]}